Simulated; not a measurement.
{"formula": "CuFeSe2", "space_group": "P-42m", "property": "relaxed structure and ground state", "method": {"name": "LAK", "program": "VASP 6.6.1", "in_general": "The crystal is relaxed with density functional theory in VASP, a plane-wave PAW code, using LAK, a meta-GGA functional, with spin. DFT starts from a learned potential's guess (PET-MAD or PET-OMat) where that lies near the starting structure, and from the starting structure too where the guess goes far. A few collinear magnetic orders are tried wherever a moment survives, and the relaxation keeps the starting symmetry unless such an order lowers it. All this is at 0 K, for perfectly ordered crystals, without zero-point energy, spin–orbit coupling, a Hubbard U or long-range dispersion forces. VASP gives the energies, forces and stresses, and our own optimiser moves the atoms and the cell, with the stress corrected for the finite cutoff.", "caveats": ["X-rays barely tell Cu from Fe. Here Fe is on two sites in equal numbers, as Mössbauer spectra show. The structure was published in P-42c, but lies within 0.1 Å of one in P-42m with half the cell."]}, "caution": "Some of these results are doubtful; see the notes after them.", "values": {"volume_Å3_per_atom": 22.98, "density_g_per_cm3": 5.01, "formation_energy_eV_per_atom": -0.412, "band_gap_eV": 0.83, "least_direct_gap_eV": 0.88, "magnetic_order": "antiferromagnetic", "net_spin_moment_μB_per_formula_unit": 0.0, "largest_atomic_spin_moment_μB": 3.5}, "structure": {"cell": {"a": 5.654, "c": 5.752}, "sites": [["Cu", "2e", 0.5, 0, 0], ["Fe", "1a", 0, 0, 0], ["Fe", "1c", 0, 0, 0.5], ["Se", "4n", 0.2444, 0.2444, 0.2514]], "relaxed_in": "LAK", "starting_structure": "a guess, made by exchanging Cu and Fe in an entry of the Crystallography Open Database", "before_relaxation": {"space_group": "P-42c", "cell": {"a": 5.53, "c": 11.049}, "sites": [["Fe", "2a", 0, 0, 0.25], ["Fe", "2e", 0, 0, 0], ["Cu", "4m", 0, 0.5, 0.0001], ["Se", "8n", 0.2487, 0.2597, 0.1254]]}}, "notes_on_the_results": {"notes": ["Relaxed CuFeSe₂: space group P-42m, 8 atoms in the primitive cell, 22.98 Å³ per atom, 5.01 g/cm³", "The crystal began in space group P-42c with 16 atoms in the primitive cell, and ended within 0.03 Å of this higher symmetry.", "Neighbours: Cu has 4 Se at 2.47 Å and 2 Fe at 2.83 Å [CuSe₄ tetrahedron]. Fe1 has 4 Se at 2.43 Å, 4 Cu at 2.83 Å and 2 Fe at 2.88 Å [FeSe₄ tetrahedron]. Fe2 has 4 Se at 2.42 Å and 2 Fe at 2.88 Å [FeSe₄ tetrahedron]. Se has 2 Fe at 2.42 and 2.43 Å and 2 Cu at 2.47 Å. The shortest Cu–Cu distance is 4.00 Å.", "DFT ends in this structure both from the starting structure and from a learned potential's guess.", "Formation energy: −0.412 eV per atom, from fcc Cu (space group Fm-3m), ferromagnetic bcc Fe (space group Im-3m) and trigonal Se (space group P3_121).", "Magnetism: antiferromagnetic, with no net moment. Spins are opposed in all of the Fe1–Fe2 pairs at 2.88 Å. The spins form alternating (112) layers, 2.3 Å apart. The moments within atomic spheres, whose radii are about 0.4 of each atom's shortest bond and so grow with it, are Fe2 ±3.50, Fe1 ±3.41 μB.", "This is the lowest state found from 16 collinear starts. On the structure relaxed from parallel spins, rougher runs with fewer k-points give the states these energies in meV per Fe, by the share of pairs that are opposed: all of Fe1–Fe2 at 2.83 Å, none of Fe2–Fe2 at 5.67 Å and half at 5.70 Å, −327; this order (all of Fe1–Fe2 at 2.83 Å, none of Fe2–Fe2 at 5.67 Å and all at 5.70 Å), −326; all of Fe1–Fe2 at 2.83 Å, none of Fe2–Fe2 at 5.67 Å and none at 5.70 Å, −324; parallel, 0. With each relaxed and with the full k-points, this state lies 368 meV per Fe below parallel spins. The order that is lowest in the list has no final run to set against this one, so the pattern of the opposed spins is in doubt. The list leaves out further states, from −157 up. In the list, the state at 0 is a metal.", "Band gap (LAK): 0.83 eV, indirect. The least direct gap is 0.88 eV. That is in the zone of the magnetic cell, which is twice as large as the crystal's primitive cell and folds its bands."], "on_the_method": {"caveats": ["The order that is lowest in the list has no final run to set against this one, so the pattern of the opposed spins is in doubt."]}}, "run_times": {"this_calculation": ["The learned potential PET-OMat, first guess at the structure, which DFT may not use (16 atoms): 8 s on 4 vCPUs (Intel Xeon).", "VASP, LAK single point, 8 runs (16 atoms, light settings): from 6.6 min (16 k-points, spin-polarised) to 19 min (64 k-points) on 4 vCPUs (Intel Xeon), summing to 1.7 h.", "VASP, LAK single point, 13 runs (spin-polarised): from 5.9 min (16 atoms, 32 k-points, light settings) to 2.0 h (32 atoms, 32 k-points, light settings) on 16 vCPUs, summing to 6.1 h.", "The learned potential PET-OMat, finite-difference Hessian to precondition DFT's relaxation, 7 runs: from 8 s to 9 s (both of those: 16 atoms) on 4 vCPUs, summing to 58 s.", "VASP, LAK relaxation, 6 runs (spin-polarised): from 19 min (16 atoms, 64 k-points, 3 steps) to 3.2 h (32 atoms, 18 k-points, 9 steps) on 16 vCPUs (AMD EPYC), summing to 6.3 h.", "VASP, LAK relaxation (16 atoms, 64 k-points, spin-polarised, 8 steps): 46 min on 32 vCPUs (AMD EPYC).", "VASP, LAK single point with band energies (16 atoms, 54 k-points, bands at 80 k-points, spin-polarised): 21 min on 16 vCPUs (AMD EPYC).", "Together these used 237 vCPU-hours."]}}